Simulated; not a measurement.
{"formula": "HgS", "space_group": "P6_3mc", "property": "Bader charges", "method": {"name": "r²SCAN+rVV10, with Bader's analysis of the density", "program": "our DFT code", "known_error": "In our tests on over 100 crystals, our DFT code's and VASP's mean charges of an element differed by 0.01 e in the median, and by about 0.3 e at most, in perchlorates, where our DFT code's match a calculation with all the electrons."}, "notes": ["A Bader charge is not an oxidation state: in a salt it's usually smaller, and in an alloy it also counts how the atoms share the space.", "Our own script averages the atoms' charges, and gives any maximum of the density on a bond between two like atoms of a non-metal or metalloid to those atoms.", "Electrons between the atoms, as in an electride, count as an atom's unless the density has a maximum there.", "The values leave out spin–orbit coupling."], "caution": "The crystal's structure or ground state is in some doubt; see the notes after the results.", "values": {"mean_charges_e": {"Hg": 0.6, "S": -0.6}, "mean_basin_volumes_Å3": {"Hg": 25.2, "S": 26.1}}, "structure": {"cell": {"a": 4.17, "c": 6.805}, "sites": [["Hg", "2b", "1/3", "2/3", 0], ["S", "2b", "1/3", "2/3", 0.3762]], "relaxed_in": "r²SCAN+rVV10", "starting_structure": "a calculated one from the Open Quantum Materials Database"}, "ground_state": {"method": "r²SCAN+rVV10", "program": "our DFT code", "energy_above_hull_meV_per_atom": 44, "magnetic_order": "none"}, "notes_on_the_results": {"notes": ["The remaining notes are on the crystal's structure and ground state.", "The crystal lies 44 meV per atom above another structure of this formula, a measured one (COD 9012082) in space group P3_221.", "The ground state's bands, in r²SCAN+rVV10, touch or overlap only slightly, and that functional can close a real gap."]}, "run_times": {"this_property": ["Our DFT code, r²SCAN+rVV10 single point with Bader charges (4 atoms, 2,560 k-points): 19 s on 4 vCPUs (AMD EPYC)."]}}